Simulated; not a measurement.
{"formula": "Tb5Si3B", "space_group": "P6_3/mcm", "property": "surface energy and work function", "of": {"face": "(0 0 0 1)", "termination": "half a plane of Tb2B, with Tb3Si3 at 1.60 Å beneath it as cut"}, "method": {"name": "r²SCAN on a slab", "program": "our DFT code", "known_error": "In our r²SCAN tests, work functions were 0.2 eV too low on average and up to 0.7 (37 faces of 16 crystals), and five elements' mean surface energies within 21% of measurement; compounds' are untested."}, "notes": ["The surface stress is rough: in our test on one face of a metal, it went from 0.8 to 1.9 N/m with the mesh and the thickness.", "The cut leaves half of one plane on each side, and a face that ends in a whole plane can have very different values.", "The cut breaks 18.8 Tb–Si (3.07 to 3.48 Å), 12.5 Tb–Tb (3.20 to 3.70 Å) and 4.7 Tb–B (2.60 Å) bonds per nm², for the two new faces together.", "The slab is bare and stoichiometric. A learned potential (PET-OMat) chose its cut and starting positions, from which r²SCAN relaxed it, with its middle held. A reconstruction may have been missed, and no other thickness was tried.", "The remaining notes are on the crystal's structure and ground state.", "Tb is calculated as trivalent, with its 4f electrons held in the core, so their moment and levels are left out. Its PAW file is pslibrary's, regenerated with an added f projector that was set by agreement with VASP."], "caution": "Some of these results are doubtful; see the notes after them.", "values": {"surface_energy_J_per_m2": 1.03, "work_function_eV": 2.56, "tensile_surface_stress_averaged_over_directions_N_per_m": -0.3, "outer_atoms_move_out_from_slab_middle_A": {"Tb": -0.03, "B": -1.7}}, "structure": {"cell": {"a": 8.579, "c": 6.397}, "sites": [["Tb", "4d", "1/3", "2/3", 0], ["Tb", "6g", 0.2393, 0, 0.25], ["Si", "6g", 0.6005, 0, 0.25], ["B", "2b", 0, 0, 0]], "relaxed_in": "r²SCAN", "starting_structure": "a calculated one from the Materials Project", "slab": {"atoms": 72, "thickness_A": 12.8, "surface_cell": {"a": 8.58, "b": 14.86, "gamma": 90.0}}}, "ground_state": {"method": "r²SCAN", "program": "our DFT code", "energy_above_hull_meV_per_atom": 166, "magnetic_order_without_4f_moments": "none"}, "notes_on_the_results": {"notes": ["Relaxing forms new B–B bonds of 1.54 Å.", "It moves B atoms by up to 1.7 Å, so the values are of a face that has rearranged, and may no longer end as it was cut.", "Relaxed in a learned potential, the crystal itself gains a little by distorting, which may have lowered this surface energy by up to 0.05 J/m².", "Another cut of this face gives 1.17 J/m², as the mean of its two sides."]}, "run_times": {"this_property": ["The learned potential PET-OMat, first guess at the structure, which DFT may not use (18 atoms): 7 s on 4 vCPUs (Intel Xeon).", "The learned potential PET-OMat, screening and relaxations of candidate slabs, 3 runs (at most 112 atoms): from 1.7 min (1 face) to 8.0 min (12 faces) on 16 vCPUs (AMD EPYC), summing to 12 min.", "Our DFT code, r²SCAN relaxation in a fixed cell, 4 runs (cell with vacuum): from 43 s (36 atoms, 30 k-points, 4 steps) to 2.2 min (90 atoms, 12 k-points, 6 steps) on 16 vCPUs, summing to 6.3 min.", "Our DFT code, r²SCAN single point, 8 runs: from 12 s (18 atoms, 539 k-points) to 4.5 min (90 atoms, 24 k-points, cell with vacuum) on 16 vCPUs, summing to 15 min.", "Together these used 8.7 vCPU-hours.", "These runs were for 4 cuts of its faces together."]}}